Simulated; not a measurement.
{"formula": "Ba2NiF6", "space_group": "I4/mmm", "property": "magnetic ground state among collinear orders", "method": {"name": "r²SCAN+U (U = 2.4 eV on Ni)", "program": "dft", "known_error": "On oxides and halides with a U in our tests, it told rightly whether a magnet has a net moment or is an antiferromagnet in 158 of 184, missed measured ordered moments by 0.3 μB on average, and gave an order to 10 of 11 that really have none. Its competing phases and elements may have used one too. Put on one zero, their energies agreed within 0.13 meV per atom in nine of ten, but about one magnetic run in fifty ended in another state."}, "notes": ["The moments are spins alone, and a site's is that within a sphere whose radius is about 0.4 of its atom's shortest bond.", "A label such as F3 counts that element's sites, in the structure's order.", "A real form can lie above another if it is made at high pressure or temperature. DFT can also misrank two forms, as r²SCAN puts rutile above anatase, and hcp Co above bcc.", "In our tests on five chlorides and bromides, the gap in r²SCAN with a U was up to 1.5 eV too narrow. We have tested no fluoride, whose gap may be several eV too narrow."], "caution": "Some of these results are doubtful; see the notes after them.", "values": {"magnetic_order": "antiferromagnetic", "kind_of_order_is_decided_in_this_method": true, "net_moment_μB_per_formula_unit": 0.0, "site_moments_μB": {"Ni": [1.72, -1.72], "F3": [0.03, -0.03]}, "list_of_orders": [{"order": "the ground state's order (spins opposed in all of the Ni–Ni pairs at 4.07 Å and half at 8.57 Å)", "energy_meV_per_magnetic_atom": -49}, {"order": "spins opposed in half of the Ni–Ni pairs at 4.07 Å and half at 8.57 Å", "energy_meV_per_magnetic_atom": -25}, {"order": "parallel spins", "energy_meV_per_magnetic_atom": 0}, {"order": "spins opposed in none of the Ni–Ni pairs at 4.07 Å and all at 8.57 Å", "energy_meV_per_magnetic_atom": 0.0}]}, "structure": {"cell": {"a": 4.075, "c": 16.151}, "sites": [["Ba", "4e", 0, 0, 0.3499], ["Ni", "2a", 0, 0, 0], ["F", "4c", 0, 0.5, 0], ["F", "4d", 0, 0.5, 0.25], ["F", "4e", 0, 0, 0.1201]], "relaxed_in": "r²SCAN+U (U = 2.4 eV on Ni)", "starting_structure": "a calculated one from the Materials Project"}, "ground_state": {"method": "r²SCAN+U", "program": "dft", "energy_above_hull_meV_per_atom": 6}, "notes_on_the_results": {"notes": ["By their coarse meshes of k-points, the list's energies can be several meV off.", "The crystal lies 6 meV per atom above another structure of this formula, one from our own calculations in space group P-3m1.", "Spins are opposed in all of the Ni–Ni pairs at 4.07 Å and in none at 5.76 Å. The spins form alternating (110) layers, 2.9 Å apart. The pairs that F bridges at over 140° are Ni–F–Ni at 4.07 Å (180°), all opposed.", "This is the lowest state found from five collinear starts. The list's distances and energies, per Ni, are from rougher runs with fewer k-points, on the structure relaxed from parallel spins. With the full k-points, and relaxed only where that promised a gain, this state lies 49 meV per Ni below parallel spins. Relaxing this order promised next to no gain, so its structure is the one to which the parallel start relaxed. The list leaves out the state without moments, which lies at +2252."]}}